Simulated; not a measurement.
{"formula": "YZnSn2", "space_group": "P4/nmm", "property": "electric field gradients and quadrupole couplings", "method": {"name": "r²SCAN", "program": "dft", "known_error": "In our tests on 74 crystals, 83 quadrupole couplings of various elements lay typically 10% from the measured ones, and within 25% four times in five, though small ones can be far off."}, "notes": ["The gradients are for atoms at rest. Vzz is the tensor's principal value of largest size. A coupling is the size of eQVzz/h, for the isotope's tabulated quadrupole moment Q (Stone, IAEA, INDC(NDS)-0833, 2021). A site's number counts its element's sites in the structure's order.", "Spin–orbit coupling is left out, which can move the gradients at and beside Sn. In our tests it moved some heavy elements' by next to nothing, and Bi's in Bi₂Se₃ by over half.", "The remaining notes are on the crystal's structure and ground state.", "r²SCAN puts grey tin, the reference for Sn, about 0.1 eV per atom too far below white tin, the metal (against the real difference in Mehl et al., arXiv:2010.07168). So a metal's formation energy can be about 0.1 eV too high for each Sn atom, as our fit to measured intermetallics also finds, with a wide scatter. That changes its energy above the hull only where elemental Sn is a competing phase."], "caution": "Some of these results are doubtful; see the notes after them.", "values": {"sites": {"Y": {"Vzz_1e21_V_per_m2": 0.62, "asymmetry": 0.0}, "Zn": {"Vzz_1e21_V_per_m2": -1.56, "asymmetry": 0.0, "Vzz_axis": "along c", "isotope": "67Zn", "quadrupole_coupling_size_MHz": 4.6, "highest_NQR_line_MHz": 1.38}, "Sn1": {"Vzz_1e21_V_per_m2": -17.3, "asymmetry": 0.0}, "Sn2": {"Vzz_1e21_V_per_m2": 16.6, "asymmetry": 0.0}}}, "structure": {"origin_choice": 2, "cell": {"a": 4.334, "c": 9.9}, "sites": [["Y", "2c", 0.25, 0.25, 0.2497], ["Zn", "2a", 0.75, 0.25, 0], ["Sn", "2b", 0.75, 0.25, 0.5], ["Sn", "2c", 0.25, 0.25, 0.8224]], "relaxed_in": "r²SCAN", "starting_structure": "a calculated one from the Materials Project"}, "ground_state": {"method": "r²SCAN", "program": "dft", "energy_above_hull_meV_per_atom": 32, "magnetic_order": "none"}, "notes_on_the_results": {"notes": ["At Y, Sn1 and Sn2, a coarser mesh of k-points may change the gradient by up to a quarter, or by 0.04 × 10²¹ V/m² where it is small."]}, "run_times": {"this_property": ["r²SCAN single point with electric field gradients (8 atoms, 2,250 k-points): 13 s on 16 vCPUs (AMD EPYC).", "r²SCAN single point with electric field gradients (8 atoms, 1,024 k-points): 17 s on 4 vCPUs (AMD EPYC).", "Together these used 4.6 vCPU-minutes."]}}